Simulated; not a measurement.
{"formula": "MgPd5P", "space_group": "P4/mmm", "property": "dilute substitutional solute", "of": {"solute": "Mn"}, "method": {"name": "r²SCAN supercell, relaxed in a fixed cell and corrected for its strain", "program": "dft", "known_error": "In pure non-magnetic metals, plain r²SCAN missed 22 measured heats of solution by 0.13 eV on average and up to 0.5, 32 changes of volume by 0.6 Å³ and up to 3.8, with transition metals' the worst, and 18 bindings with a vacancy by 0.07 eV and up to 0.2, and all three heats at saturation were 0.3 to 0.7 eV too high; no compound was checked."}, "notes": ["One atom of Mn took the place of one of Mg or Pd or P in a supercell of 56 atoms that repeats every 10.4 Å, and the atoms were relaxed in the fixed cell. Each of four unlike sites was calculated.", "An element's sites are numbered in the order in which the structure lists them."], "structure": {"cell": {"a": 3.907, "c": 6.91}, "sites": [["Mg", "1a", 0, 0, 0], ["Pd", "1c", 0.5, 0.5, 0], ["Pd", "4i", 0, 0.5, 0.2962], ["P", "1d", 0.5, 0.5, 0.5]], "relaxed_in": "r²SCAN", "starting_structure": "a calculated one from the Materials Project"}, "values": {"replaces": "Mg", "heat_of_solution_from_its_element_eV": -1.45, "chemical_potential_of_the_replaced_atom_for_that_heat_from_its_element_eV": -2.03, "heat_of_solution_at_saturation_eV": 0.02, "change_of_volume_Å3_per_solute_atom": -1.0, "solute_moment_μB": 4.2}, "ground_state": {"method": "r²SCAN", "program": "dft", "energy_above_hull_meV_per_atom": 0, "magnetic_order": "none"}, "notes_on_the_results": {"notes": ["Its heat of solution on Mg is −1.45 eV, counted from antiferromagnetic δ-Mn (space group Im-3m, lower in r²SCAN than its usual form), so dissolving it gives off heat. That is for the growth of the host that favours the solute most, with a chemical potential, counted from the element at 0 K, of −2.03 eV for Mg, in equilibrium with solid Pd₆P from the Materials Project and solid Pd₃P from the Materials Project. The heat would be −0.56 eV on Pd2, −0.26 eV on Pd1 and 0.37 eV on P, in the growth that favours each. So those differences needn't be site preferences. The Mn prefers the site of Mg to that of Pd2 by 1.29 eV where the host is grown poorest in Mg, the site of Pd2 to that of Mg by 0.14 eV where it is poorest in Pd, and the site of Mg to that of Pd2 by 1.06 eV where it is poorest in P. At saturation the heat on Mg is 0.02 eV, with chemical potentials, counted from the elements at 0 K, of −1.41 eV for Mn and −1.97 eV for Mg, in equilibrium with solid MnPd₅P from OQMD. That heat depends on how stable solid MnPd₅P really is, for which only a predicted structure was used. With little or no cost even then, it may dissolve far beyond the dilute limit, or form a compound that isn't listed.", "With the Mn on Mg, relaxing moves the nearest atoms: 12 Pd by 0.02 Å inwards. The Mn stays on the site, and as nearest neighbours has 12 Pd at 2.75 to 2.81 Å. By the cell's stress and the host's bulk modulus, each atom of Mn would shrink the crystal by 1.0 Å³, or 6% of a mean atom's volume. The Mn has a moment of 4.25 μB. A real solute's may fluctuate or be screened, which this calculation can't show, and its size and heat depend on it. The cell has a net moment of 4.38 μB, along the solute's.", "On Pd2 the Mn would change the volume by +0.9 Å³, has a moment of 4.04 μB, and has 2 P at 2.56 Å, 7 Pd at 2.69 to 2.79 Å and 2 Mg at 2.92 Å. On Pd1 it would change the volume by +1.1 Å³, has a moment of 4.26 μB, and has 8 Pd at 2.77 Å and 4 Mg at 2.87 Å. On P it would change the volume by +7.3 Å³, has a moment of 3.85 μB, and has 8 Pd at 2.49 Å.", "No site between the atoms was calculated. Each cell was relaxed again after the Mn had been pushed 0.3 Å off its place, so that no symmetry could hold it. That gained no more than 0.02 eV. A lower form may still have been missed. Zero-point motion and the entropy of vibrations are left out."]}, "run_times": {"this_property": ["Choice of a supercell: 2 s on 16 vCPUs (AMD EPYC).", "r²SCAN single point, 3 runs (7 atoms, 1,536 k-points): 18 to 22 s each on 4 vCPUs (AMD EPYC), summing to 58 s.", "r²SCAN single point, 8 runs (56 atoms, spin-polarised): from 21 s (16 k-points) to 4.6 min (192 k-points) on 16 vCPUs, summing to 14 min.", "r²SCAN relaxation in a fixed cell, 16 runs (56 atoms, 16 k-points): from 19 s (4 steps) to 2.5 min (spin-polarised, 5 steps) on 16 vCPUs, summing to 15 min.", "Together these used 7.8 vCPU-hours.", "Its runs, timed or not, include those on the perfect crystal, but not any shared ones behind its elements' energies and its competing phases."]}}